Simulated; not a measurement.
{"formula": "V5O12", "space_group": "P1", "property": "electric field gradients and quadrupole couplings", "method": {"name": "r²SCAN+U (U = 1 eV on V)", "program": "dft", "known_error": "In our tests on 74 crystals, none a known magnet or with a U, 83 quadrupole couplings lay typically 10% from the measured ones, but small ones can be far off, and in four salts with nearly degenerate d orbitals Fe's Mössbauer splittings were mostly 1.6 to 3 times too large."}, "notes": ["The gradients are for atoms at rest. Vzz is the tensor's principal value of largest size. A coupling is the size of eQVzz/h, for the isotope's tabulated quadrupole moment Q (Stone, IAEA, INDC(NDS)-0833, 2021). A site's number counts its element's sites in the structure's order.", "The gradients are those of the magnetic state, whose order, uneven filling of the orbitals or slight distortion can give a site a gradient or an asymmetry that the structure's symmetry forbids. Where it makes a site's atoms differ, the largest is given. An NQR line leaves out the hyperfine field of that order, which would split it.", "The remaining notes are on the crystal's structure and ground state.", "r²SCAN+U can choose the wrong magnetic order, or give one to a crystal that really has none.", "A U can give moments to a compound with one d electron that really has none, as it does the metal SrVO₃, and VO₂, whose ions really pair."], "caution": "Some of these results are doubtful; see the notes after them.", "values": {"sites": {"V1": {"Vzz_1e21_V_per_m2": -4.04, "asymmetry": 0.65, "Vzz_axis": "at 45° to its shortest bond (to O)", "isotope": "51V", "quadrupole_coupling_size_MHz": 5.08, "highest_NQR_line_MHz": 1.04}, "V2": {"Vzz_1e21_V_per_m2": -5.14, "asymmetry": 0.34, "Vzz_axis": "at 17° to its shortest bond (to O)", "isotope": "51V", "quadrupole_coupling_size_MHz": 6.46, "highest_NQR_line_MHz": 1.37}, "V3": {"Vzz_1e21_V_per_m2": -2.82, "asymmetry": 0.84, "Vzz_axis": "at 44° to its shortest bond (to O)", "isotope": "51V", "quadrupole_coupling_size_MHz": 3.55, "highest_NQR_line_MHz": 0.703}, "V4": {"Vzz_1e21_V_per_m2": 1.69, "asymmetry": 0.25, "Vzz_axis": "at 72° to its shortest bond (to O)", "isotope": "51V", "quadrupole_coupling_size_MHz": 2.13, "highest_NQR_line_MHz": 0.453}, "V5": {"Vzz_1e21_V_per_m2": -3.82, "asymmetry": 0.2, "Vzz_axis": "at 34° to its shortest bond (to O)", "isotope": "51V", "quadrupole_coupling_size_MHz": 4.8, "highest_NQR_line_MHz": 1.03}, "O1": {"Vzz_1e21_V_per_m2": -3.92, "asymmetry": 0.68, "isotope": "17O", "quadrupole_coupling_size_MHz": 2.43, "highest_NQR_line_MHz": 0.677}, "O2": {"Vzz_1e21_V_per_m2": -5.17, "asymmetry": 0.81, "isotope": "17O", "quadrupole_coupling_size_MHz": 3.2, "highest_NQR_line_MHz": 0.872}, "O3": {"Vzz_1e21_V_per_m2": 3.08, "asymmetry": 0.91, "isotope": "17O", "quadrupole_coupling_size_MHz": 1.91, "highest_NQR_line_MHz": 0.512}, "O4": {"Vzz_1e21_V_per_m2": -4.41, "asymmetry": 0.23, "isotope": "17O", "quadrupole_coupling_size_MHz": 2.73, "highest_NQR_line_MHz": 0.81}, "O5": {"Vzz_1e21_V_per_m2": -2.63, "asymmetry": 0.54, "isotope": "17O", "quadrupole_coupling_size_MHz": 1.63, "highest_NQR_line_MHz": 0.465}, "O6": {"Vzz_1e21_V_per_m2": 1.92, "asymmetry": 0.75, "isotope": "17O", "quadrupole_coupling_size_MHz": 1.19, "highest_NQR_line_MHz": 0.328}, "O7": {"Vzz_1e21_V_per_m2": 2.81, "asymmetry": 0.23, "isotope": "17O", "quadrupole_coupling_size_MHz": 1.74, "highest_NQR_line_MHz": 0.516}, "O8": {"Vzz_1e21_V_per_m2": -2.6, "asymmetry": 0.68, "isotope": "17O", "quadrupole_coupling_size_MHz": 1.61, "highest_NQR_line_MHz": 0.448}, "O9": {"Vzz_1e21_V_per_m2": -1.97, "asymmetry": 0.39, "isotope": "17O", "quadrupole_coupling_size_MHz": 1.22, "highest_NQR_line_MHz": 0.356}, "O10": {"Vzz_1e21_V_per_m2": 4.97, "asymmetry": 0.75, "isotope": "17O", "quadrupole_coupling_size_MHz": 3.08, "highest_NQR_line_MHz": 0.848}, "O11": {"Vzz_1e21_V_per_m2": -4.1, "asymmetry": 0.39, "isotope": "17O", "quadrupole_coupling_size_MHz": 2.54, "highest_NQR_line_MHz": 0.74}, "O12": {"Vzz_1e21_V_per_m2": -5.38, "asymmetry": 0.71, "isotope": "17O", "quadrupole_coupling_size_MHz": 3.33, "highest_NQR_line_MHz": 0.923}}}, "structure": {"cell": {"a": 4.881, "b": 5.249, "c": 7.34, "alpha": 97.12, "beta": 90.06, "gamma": 91.31}, "sites": [["V", "1a", 0, 0, 0], ["V", "1a", 0.0229, 0.4287, 0.2923], ["V", "1a", 0.479, 0.9026, 0.7592], ["V", "1a", 0.5374, 0.8991, 0.293], ["V", "1a", 0.9678, 0.4048, 0.7535], ["O", "1a", 0.106, 0.3676, 0.5431], ["O", "1a", 0.1688, 0.7081, 0.8604], ["O", "1a", 0.1849, 0.0233, 0.1988], ["O", "1a", 0.3008, 0.1649, 0.8542], ["O", "1a", 0.3223, 0.5507, 0.2442], ["O", "1a", 0.3928, 0.8805, 0.5426], ["O", "1a", 0.6821, 0.8615, 0.037], ["O", "1a", 0.6824, 0.5531, 0.7288], ["O", "1a", 0.6885, 0.1776, 0.3459], ["O", "1a", 0.8132, 0.0619, 0.7523], ["O", "1a", 0.831, 0.6831, 0.3445], ["O", "1a", 0.9073, 0.3363, 0.046]], "relaxed_in": "r²SCAN+U (U = 1 eV on V)", "starting_structure": "a calculated one from the Alexandria database"}, "ground_state": {"method": "r²SCAN+U", "program": "dft", "energy_above_hull_meV_per_atom": 67, "magnetic_order": "ferromagnetic", "kind_of_order_is_decided_in_this_method": false}, "notes_on_the_results": {"notes": ["By Löwdin's projections, V1's d orbitals hold 3.16 electrons, and dxy + dx²−y² − (dxz + dyz)/2 − dz² is −0.09, with z along the axis of Vzz; V2's d orbitals hold 3.19 electrons, and dxy + dx²−y² − (dxz + dyz)/2 − dz² is −0.16, with z along the axis of Vzz; V5's d orbitals hold 3.16 electrons, and dxy + dx²−y² − (dxz + dyz)/2 − dz² is −0.14, with z along the axis of Vzz. These counts move charge from anions to cations, so they compare only between sites with like neighbours, and to about 0.03 electron. A positive imbalance makes Vzz more positive, but uneven p orbitals, which aren't counted, often outweigh it.", "Where the asymmetry is near 1, Vzz's sign and axis say little.", "The remaining notes are on the crystal's structure and ground state.", "Another structure of this formula, one from the Materials Project in space group P2_1/c, lies 39 meV per atom below the crystal.", "The magnetic order is undecided, since the lowest states are too close to rank with confidence.", "The gap depends on the order: in r²SCAN+U and on the same k-points, another state, with opposed spins and no net moment, has a gap that is 0.10 eV wider.", "The electrons with a U may settle in several states, and this is the lowest that a search found in this cell."]}, "run_times": {"this_property": ["r²SCAN+U single point with electric field gradients (17 atoms, 240 k-points, spin-polarised): 50 s on 16 vCPUs (AMD EPYC).", "r²SCAN+U single point (17 atoms, 240 k-points, spin-polarised): 68 s on 16 vCPUs (AMD EPYC).", "Together these used 31 vCPU-minutes."]}}